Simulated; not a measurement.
{"formula": "Nb12RuAu3", "space_group": "Pmmm", "property": "optical response and colour of a metal", "method": {"name": "r²SCAN", "program": "dft", "known_error": "In our tests on 21 metals, its reflectance near 633 nm missed the measured one by 4 percentage points in the median, but by 19 to 28 in copper, TiN and AuAl₂, and in an earlier test by 38 in VN."}, "notes": ["The spectrum is that of independent particles, without local fields or spin–orbit coupling. The free electrons' damping isn't calculated, but taken as 0.1 eV. The transitions between bands are smeared by 0.1 eV, and their lifetimes, which would smooth peaks and dips, are left out.", "A reflectance is a flat surface's at normal incidence, and the colour is that of its mirror reflection in daylight. They and ε are means over polarisations. The film is free-standing and has that mean ε, and the sunlight is AM1.5G. The sphere is far smaller than the wavelength, and a value for a range is a mean over photon energy.", "The lowest plasmon is taken as the first energy at which ε₁ rises through zero with an ε₂ under 2, or under 5 if that zero is sharp. The strongest peak of energy loss can lie far higher. Over 8 eV ε₁ often grazes zero, so the plasmon can be many eV wide, and another zero could have counted. Its energy hasn't been tested against measurement."], "structure": {"cell": {"a": 5.195, "b": 5.202, "c": 10.4}, "sites": [["Nb", "2i", 0.2562, 0, 0], ["Nb", "2j", 0.2497, 0, 0.5], ["Nb", "2r", 0, 0.5, 0.1213], ["Nb", "2r", 0, 0.5, 0.3744], ["Nb", "4v", 0.5, 0.2544, 0.2455], ["Ru", "1f", 0.5, 0.5, 0], ["Au", "1h", 0.5, 0.5, 0.5], ["Au", "2q", 0, 0, 0.2491]], "relaxed_in": "r²SCAN", "starting_structure": "a guess, made by putting other elements into another crystal's structure, and relaxing or resizing it with learned potentials"}, "values": {"unscreened_plasma_energy_of_free_electrons_eV": 2.61, "least_unscreened_plasma_energy_over_polarisations_eV": 2.51, "polarisation_of_plasmon_and_onset": "none, as they are those of the mean ε", "lowest_plasmon_eV": 15.39, "interband_onset_eV": null, "reflectance_percent": {"450 nm": 66, "550 nm": 66, "633 nm": 67, "650 nm": 67}, "permittivity_at_633_nm": {"ε1": -8.4, "ε2": 35}, "interband_ε2": {"0.5 eV": 137, "0.75 eV": 91, "1 eV": 66, "1.25 eV": 53, "1.5 eV": 44, "2 eV": 34, "3 eV": 16, "5 eV": 9.9}, "plasmonic_quality_−ε1/ε2_at_633_nm": 0.24, "colour_CIELAB": {"L*": 85, "a*": 0, "b*": 0, "C*": 0}, "sunlight_absorbed_by_an_opaque_piece_percent": 32, "daylight_through_a_10_nm_film_percent": 12, "width_of_hyperbolic_range_eV": 0.0, "absorption_of_a_small_sphere_in_water_um2_per_um3": {"400 to 700 nm": 10, "700 to 1350 nm": 3.0}, "mean_interband_ε2_from_800_to_2500_nm": 73}, "ground_state": {"method": "r²SCAN", "program": "dft", "energy_above_hull_meV_per_atom": 2, "magnetic_order": "none"}, "notes_on_the_results": {"notes": ["The free electrons' plasma energy is 2.61 eV (2.7 along a, 2.5 along b and 2.6 along c). With the transitions between bands, the lowest plasmon lies at 15.39 eV, where the mean ε₁ rises through zero and ε₂, with the free electrons' part, is 1.6.", "The mean ε₂ of the transitions between bands is already over 1 at 0.3 eV, the lowest energy that is looked at, so no onset is given. A clear window, in which it stays under 1 just above the plasmon, is looked for only where the plasmon lies under 5 eV.", "The absorption of a small sphere of it in water has no strong, clear peak between 0.5 and 5 eV, but rises to 53 μm² per μm³ by 5 eV. The sphere's plasmon needs ε₁ near −3.5 and a small ε₂."]}, "run_times": {"this_property": ["r²SCAN single point with independent-particle optics (16 atoms, 216 k-points, 265 bands, k·p interpolation between the k-points): 5.3 min on 4 vCPUs (AMD EPYC)."]}}